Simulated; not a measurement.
{"formula": "Sr5Ga6O14", "space_group": "P2_1/c", "property": "band gap under pressure", "method": {"name": "r²SCAN, from cells of slightly less and more volume with the shape and atoms relaxed, at 0 K", "program": "dft", "known_error": "In our tests of r²SCAN on nine mostly stiff crystals without moments, the gap's dE/d ln V was on average 1.0 eV from the measured one and its dE/dP 7 meV per GPa, though a soft crystal's error per GPa can be many times that."}, "notes": ["The remaining notes are on the crystal's structure and ground state.", "The measured crystal that matches it was made under high pressure, and may be only metastable at normal pressure.", "The gap in r²SCAN is typically 20 to 30% too narrow, by our tests."], "structure": {"cell": {"a": 8.156, "b": 8.191, "c": 10.894, "beta": 92.33}, "sites": [["Sr", "2a", 0, 0, 0], ["Sr", "4e", 0.1593, 0.09, 0.469], ["Sr", "4e", 0.4083, 0.7477, 0.0026], ["Ga", "4e", 0.1043, 0.7287, 0.7394], ["Ga", "4e", 0.2688, 0.0862, 0.753], ["Ga", "4e", 0.3867, 0.0598, 0.2122], ["O", "4e", 0.1015, 0.1816, 0.8377], ["O", "4e", 0.1058, 0.7208, 0.9056], ["O", "4e", 0.1633, 0.5774, 0.1618], ["O", "4e", 0.228, 0.5819, 0.6515], ["O", "4e", 0.3369, 0.2381, 0.6387], ["O", "4e", 0.4133, 0.0586, 0.3771], ["O", "4e", 0.4243, 0.0104, 0.8654]], "relaxed_in": "r²SCAN", "starting_structure": "a measured one from the Crystallography Open Database"}, "values": {"gap_slope_with_pressure_meV_per_GPa": 41.7, "gap_slope_with_log_volume_eV": -3.94, "least_direct_gap_slope_with_log_volume_eV": -3.97, "hydrostatic_bulk_modulus_GPa": 94.5}, "ground_state": {"method": "r²SCAN", "program": "dft", "energy_above_hull_meV_per_atom": 4, "band_gap_eV": 3.7, "magnetic_order": "none"}, "notes_on_the_results": {"notes": ["With 2% less and more volume (steps of 0.02 in ln V), and the shape and atoms relaxed, the pressure changes by +1.98 and −1.80 GPa, which is a bulk modulus of 94.5 GPa. Each 1% of volume changes a by 0.37%, b by 0.26% and c by 0.39%, and the angles too.", "The r²SCAN gap changes by +78 meV when squeezed and by −80 meV when stretched, so dE/d ln V is −3.94 eV and dE/dP is 41.7 meV per GPa.", "The least direct gap changes by +78 meV when squeezed and by −81 meV when stretched, so its dE/d ln V is −3.97 eV and its dE/dP is 42.1 meV per GPa."]}, "run_times": {"this_property": ["r²SCAN relaxation in a fixed cell, 9 runs (50 atoms, 60 k-points): from 51 s (4 steps) to 90 s (5 steps) on 16 vCPUs (AMD EPYC), summing to 9.9 min.", "r²SCAN single point with band energies, 3 runs (50 atoms, 18 k-points): from 32 s (bands at 37 k-points) to 42 s (bands at 48 k-points) on 16 vCPUs (AMD EPYC), summing to 1.9 min.", "Together these used 3.1 vCPU-hours."]}}